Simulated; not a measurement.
{"formula": "La2PdPtZn4", "space_group": "Amm2", "property": "optical response and colour of a metal", "method": {"name": "r²SCAN", "program": "dft", "known_error": "In our tests on 21 metals, its reflectance near 633 nm missed the measured one by 4 percentage points in the median, but by 19 to 28 in copper, TiN and AuAl₂, and in an earlier test by 38 in VN."}, "notes": ["The spectrum is that of independent particles, without local fields or spin–orbit coupling. The free electrons' damping isn't calculated, but taken as 0.1 eV. The transitions between bands are smeared by 0.1 eV, and their lifetimes, which would smooth peaks and dips, are left out.", "A reflectance is a flat surface's at normal incidence, and the colour is that of its mirror reflection in daylight. They and ε are means over polarisations. The film is free-standing and has that mean ε, and the sunlight is AM1.5G. The sphere is far smaller than the wavelength, and a value for a range is a mean over photon energy.", "r²SCAN misplaces the f levels of La, so the transitions from or to them are unreliable.", "The lowest plasmon is taken as the first energy at which ε₁ rises through zero with an ε₂ under 2, or under 5 if that zero is sharp. The strongest peak of energy loss can lie far higher. Over 8 eV ε₁ often grazes zero, so the plasmon can be many eV wide, and another zero could have counted. Its energy hasn't been tested against measurement."], "structure": {"cell": {"a": 7.308, "b": 4.361, "c": 9.996}, "sites": [["La", "2a", 0, 0, 0], ["La", "2b", 0.5, 0, 0.1442], ["Pd", "2a", 0, 0, 0.2824], ["Pt", "2b", 0.5, 0, 0.8596], ["Zn", "4c", 0.1897, 0, 0.7148], ["Zn", "4c", 0.3086, 0, 0.4279]], "relaxed_in": "r²SCAN", "starting_structure": "a calculated one from the Open Quantum Materials Database"}, "values": {"unscreened_plasma_energy_of_free_electrons_eV": 3.92, "least_unscreened_plasma_energy_over_polarisations_eV": 3.04, "polarisation_of_plasmon_and_onset": "along b", "lowest_plasmon_eV": 12.35, "interband_onset_eV": null, "reflectance_percent": {"450 nm": 54, "550 nm": 56, "633 nm": 56, "650 nm": 55}, "permittivity_at_633_nm": {"ε1": -0.93, "ε2": 23}, "interband_ε2": {"0.5 eV": 70, "0.75 eV": 39, "1 eV": 29, "1.25 eV": 24, "1.5 eV": 20, "2 eV": 22, "3 eV": 11, "5 eV": 6.3}, "plasmonic_quality_−ε1/ε2_at_633_nm": 0.04, "colour_CIELAB": {"L*": 80, "a*": -1, "b*": 3, "C*": 3}, "sunlight_absorbed_by_an_opaque_piece_percent": 40, "daylight_through_a_10_nm_film_percent": 23, "width_of_hyperbolic_range_eV": 0.0, "absorption_of_a_small_sphere_in_water_um2_per_um3": {"400 to 700 nm": 17, "700 to 1350 nm": 6.1}, "mean_interband_ε2_from_800_to_2500_nm": 33}, "ground_state": {"method": "r²SCAN", "program": "dft", "energy_above_hull_meV_per_atom": 12, "magnetic_order": "none"}, "notes_on_the_results": {"notes": ["The free electrons' plasma energy is 3.92 eV (3.9 along a, 4.7 along b and 3.0 along c). The plasmon is given for light polarised along b, where the crystal conducts best. That polarisation's ε₁ first rises through zero at 4.65 eV, but with an ε₂ of 5.6 that is too damped to count as a plasmon. The lowest zero that is sharp, or has little loss, is the plasmon at 12.35 eV.", "For light polarised along b, the ε₂ of the transitions between bands is already over 1 at 0.3 eV, the lowest energy that is looked at, so no onset is given. A clear window, in which it stays under 1 just above the plasmon, is looked for only where the plasmon lies under 5 eV.", "At 633 nm, by axis, ε is −0.16 + 14i along a, −5.8 + 25i along b and 3.2 + 29i along c. Depending on the polarisation, it reflects 49% along a, 62% along b and 58% along c, a contrast of 13 points.", "The absorption of a small sphere of it in water has no strong, clear peak between 0.5 and 5 eV, but rises to 79 μm² per μm³ by 5 eV. The sphere's plasmon needs ε₁ near −3.5 and a small ε₂.", "From 0.95 eV to 2.05 eV, ε₁ is negative for one polarisation and positive for another, and that is the widest of several such stretches. But to count as hyperbolic it has to be larger in size than ε₂ in both, and no such range is 0.05 eV wide. Within that stretch it comes nearest at 1.64 eV, where ε is −3.4 + 14i along a, −2.0 + 22i along b and 5.8 + 24i along c."]}, "run_times": {"this_property": ["r²SCAN single point with independent-particle optics (8 atoms, 400 k-points, 200-point k-mesh for the optics, 135 bands, k·p interpolation between the k-points): 2.5 min on 4 vCPUs (AMD EPYC)."]}}